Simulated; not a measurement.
{"title": "Selective deposition: the packing of a layer of aniline on bare Ta(110)", "series": [{"series": "Selective deposition: a layer of aniline on each surface", "what_changes": "the surface"}, {"series": "Selective deposition: a layer of each inhibitor on bare Ta(110)", "what_changes": "the inhibitor"}], "layer": "a layer of C₆H₆N from aniline, held by N–Ta and C–Ta bonds", "equation": "aniline → C₆H₆N* + ½ H₂", "notation": "A star marks what is bound to the surface.", "method": {"slab": "The slab was cut from the bulk crystal, with 4 atomic layers. The lowest 2 are held at the bulk's places. For this record DFT relaxed all but the 32 held atoms of the slab's 64 (Ta₆₄), in a periodic cell of 11.41 by 11.41 Å at 109° (1.23 nm²) that is 27.5 Å high.", "dft": "Plane-wave PAW DFT, with a cutoff of 510 eV (around which the plane waves fade out), a 3×3 mesh of k-points shifted from Γ by 0.5 and 0.5 of a step, Gaussian smearing of 0.2 eV and a dipole correction. Each gas is one molecule in a box, at the same cutoff. Structures were converged on r²SCAN+rVV10's own forces, nearly always to 0.04 eV/Å, and to 0.1 unless a doubt says otherwise, by our optimiser, in which a learned potential only chooses the next point. Each energy is then a single point with a search for lower electronic states, magnetic ones included. The values in optB88-vdW, rev-vdW-DF2 and RPBE are such single points on r²SCAN+rVV10's structures, and not those methods' own minima or saddles. RPBE has no dispersion term, so can put a state that dispersion binds, as it does a large adsorbed molecule, far too high.", "form": "Its form is the product of a first reaction on the clean face: scission of its N–H bond. Our rule on r²SCAN+rVV10's rates picked it as the likeliest to last, of the forms that were calculated. The hydrogen that it leaves on the face is taken to go as H₂, with no barrier calculated. The fragment may well go on to lose more, which this layer leaves out.", "search": "Molecules were added one at a time, from 405 starts in all, which the potential PET-MAD (PET-MAD-S 1.6, learned from r²SCAN without spin), with D3(BJ) added, relaxed and ranked. The molecules could change their sites, and evenly spaced starts were tried too. The best were also annealed from 450 K with a second learned potential. At each listed coverage DFT took a few steps from the best few of each search, and relaxed the lowest. A lower packing may exist."}, "known_errors": ["This method's transition states missed our check against measurements: r²SCAN+rVV10 put 18 of 19, mostly of small molecules on silicon and metals, lower against the gas than experiments do, and was off by 0.38 eV on average (76% of their mean size, or 3.7 decades in a rate at 250 °C), and rev-vdW-DF2 by 0.30 eV (59%). A second check judged r²SCAN+rVV10's mean errors by pass marks that we fixed beforehand. Its measurements are mostly of small molecules, and its desorptions mostly of weakly bound ones, near 200 K. The 55 free-energy barriers to desorption from metals were 22% off, mostly too high, which passes, but is no better than guessing one value for all (rev-vdW-DF2 was 30% off, mostly too low, and misses). Without Au and Ag r²SCAN+rVV10's error is 32%, which would miss. The 31 on bare oxides and graphite were 18% off, which passes (rev-vdW-DF2 was 29% off, and misses). The 20 prefactors of desorption were 1.5 decades off, mostly too high, which only just passes, but is no better than guessing one value for all. The 16 free-energy barriers to a first reaction on metals were 26% off, mostly too low, which misses (rev-vdW-DF2 was 26% off, mostly too low, and misses). The 14 free-energy barriers to a layer's decomposition on metals were 51% off, mostly too high, which misses, and is no better than guessing one value for all (rev-vdW-DF2 was 50% off, and misses). The worst was four times too high, in a perfect layer that left its fragments no free site, and 3 more layers gave no value. The 10 chances that a precursor reacts at a collision were 4.2 decades off, too high in 8, which misses, and is no better than guessing one value for all (rev-vdW-DF2 was 4.0 decades off, too high in 8, and misses). About half of those references are our estimates from the dose that saturates a face, whereas the calculation is for its best site. The 12 chances that H₂ or CH₄ reacts at a collision with a metal were 1.6 decades off, too high in 12, which passes (rev-vdW-DF2 was 1.0 decades off, too high in 10, and passes). The 43 full layers' densities were 27% off, which misses. On metals the outcome was right for 42 of 43 molecules that react on heating, and 18 of 27 that leave whole, which misses. Another 5 of its slowest cases hadn't ended. No rate was checked for a precursor of Mo, Ru or Hf, on a native oxide, or for any precursor on a layer.", "Of 30 random early layers that were searched again, twice as hard and from another seed, 28 (nine on conductors) were compared in r²SCAN+rVV10, as the other two had since been given another form. The full layer's count changed in 10 (36%), by one molecule in seven and by two in three, so its density is rough. At the same coverage the mean energy of adding moved by 0.05 eV on average (4% of its mean size), either way. The first molecule's moved by over 0.1 eV in five, and by 0.69 eV (32%) at most.", "Every molecule takes one form, that of the first on the clean face, and counts only if it lies about as close to the face as that. Later reactions, such as further bonds to the face or cross-links, are left out, as are the barriers to adding each molecule. The cell holds a whole number of molecules, so the density comes in steps of 0.81 per nm². A real layer has disorder and gaps that so small a cell can't show.", "Energies are electronic ones, extrapolated to no smearing, with no zero-point, thermal or entropy terms and no spin–orbit coupling. They hold for this slab and coverage, and the slab's size wasn't varied for this case.", "These are calculated steps on ideal slabs, and no forecast of whether or where a film grows, even where the methods agree. A rule that we built on such steps called 22 of 50 published cases of selective deposition rightly (44%), where always saying “no selectivity” gets 25."], "coverages": {"about": "An energy of adding is the equation's, for each molecule that was added since the row before, and is negative where that is favourable. Heights are those of each molecule's top atom above the clean face's four highest heavy atoms. The hidden share and the widest opening (a circle's diameter) are of the molecules' van der Waals spheres, seen from straight above. The spacing is the mean distance to the nearest molecule's foot. Charges are Bader's, for each molecule's largest fragment. All but the energies are r²SCAN+rVV10's.", "in_order": [{"molecules": 0, "per_nm2": 0.0, "dipole_e_Å": 0.04, "work_function_eV": 4.98}, {"molecules": 1, "per_nm2": 0.8, "energy_of_adding_eV": {"r²SCAN+rVV10": -4.14, "rev-vdW-DF2": -3.45, "optB88-vdW": -3.2, "RPBE": -1.72}, "bonds_to_the_face": {"N–Ta": {"for_each_molecule": 2.0, "mean_Å": 2.2}, "C–Ta": {"for_each_molecule": 10.0, "mean_Å": 2.42}}, "heights_Å": [3.1], "spacing_Å": 11.4, "hidden_share": 0.31, "widest_opening_Å": 6.6, "charge_e": -2.19, "dipole_e_Å": 0.64, "work_function_eV": 4.08}, {"molecules": 2, "per_nm2": 1.6, "bonds_to_the_face": {"N–Ta": {"for_each_molecule": 2.5, "mean_Å": 2.28}, "C–Ta": {"for_each_molecule": 10.5, "mean_Å": 2.43}}, "heights_Å": [3.1, 3.1], "spacing_Å": 6.6, "hidden_share": 0.6, "widest_opening_Å": 4.9, "charge_e": -2.32, "dipole_e_Å": 1.11, "work_function_eV": 3.37}, {"molecules": 3, "per_nm2": 2.4, "is": "the full layer", "bonds_to_the_face": {"N–Ta": {"for_each_molecule": 2.0, "mean_Å": 2.19}, "C–Ta": {"for_each_molecule": 11.0, "mean_Å": 2.45}}, "heights_Å": [3.0, 3.2, 3.2], "spacing_Å": 6.0, "hidden_share": 0.88, "widest_opening_Å": 1.6, "charge_e": -2.37, "dipole_e_Å": 1.35, "work_function_eV": 3.0}, {"molecules": 4, "per_nm2": 3.3, "is": "one more than the full layer", "bonds_to_the_face": {"N–Ta": {"for_each_molecule": 2.0, "mean_Å": 2.21}, "C–Ta": {"for_each_molecule": 8.5, "mean_Å": 2.46}}, "heights_Å": [3.0, 3.2, 3.2, 7.1], "spacing_Å": 4.7, "hidden_share": 0.94, "widest_opening_Å": 1.5, "charge_e": -1.94, "dipole_e_Å": 1.41, "work_function_eV": 2.91}]}, "full_layer": {"criterion": "By our own criterion the layer is full once further molecules would each gain over 2.0 eV less than the first, on average. That is, roughly and within bounds of our own, how much more weakly a molecule could bind and still be taken up and stay at 200 °C.", "molecules": 3, "per_nm2": 2.4, "count_by_each_method_among_the_listed_coverages": {"r²SCAN+rVV10": 3, "rev-vdW-DF2": 3, "optB88-vdW": 3, "RPBE": 3}}, "values": [{"quantity": "the energy of adding the first molecule", "eV": {"r²SCAN+rVV10": -4.14, "rev-vdW-DF2": -3.45, "optB88-vdW": -3.2, "RPBE": -1.72}, "agreement": "The slab's 3 methods with dispersion agree on the sign, and span 0.94 eV, or 23% of r²SCAN+rVV10's value. RPBE, without dispersion, has the same sign as r²SCAN+rVV10."}, {"quantity": "the mean energy of adding a molecule, up to the full layer", "eV": {"r²SCAN+rVV10": -3.74, "rev-vdW-DF2": -3.11, "optB88-vdW": -2.89, "RPBE": -1.18}, "agreement": "The slab's 3 methods with dispersion agree on the sign, and span 0.85 eV, or 23% of r²SCAN+rVV10's value. RPBE, without dispersion, has the same sign as r²SCAN+rVV10."}], "structure": {"about": "The full layer as r²SCAN+rVV10 relaxed it, in Å, without the hydrogens on carbon. The vacuum lies along +z.", "cell_in_the_plane": [[11.41, 0.0], [-3.8, 10.76]], "molecules": ["N 7.08 -0.27 14.65; C 6.45 -1.54 14.76; C 5.06 -1.59 15.23; C 4.42 -2.85 15.37; C 5.09 -4.03 14.85; C 6.58 -4.05 14.69; C 7.32 -2.74 14.83; H 6.94 0.34 15.45", "N -1.82 4.15 14.60; C -3.26 4.11 14.74; C -3.92 5.29 15.28; C -5.31 5.30 15.33; C -6.03 4.15 14.81; C -5.32 2.80 14.81; C -3.86 2.78 15.06; H -1.33 4.36 15.46", "N 7.09 8.28 14.65; C 7.71 9.55 14.79; C 9.14 9.59 15.17; C 9.78 10.87 15.29; C 9.02 12.01 14.76; C 7.53 12.01 14.78; C 6.84 10.73 14.89; H 7.20 7.68 15.46"], "atoms_of_the_face_that_they_are_bonded_to": "Ta 3.85 5.23 12.94; Ta 2.93 7.92 12.76; Ta 5.67 -0.18 12.99; Ta 4.76 2.58 12.92; Ta 6.72 5.32 13.03; Ta 5.70 8.07 12.98; Ta 8.55 0.00 13.04; Ta 7.57 2.63 12.91; Ta -1.83 5.50 12.95; Ta -2.84 8.20 13.03; Ta -0.07 0.15 12.82; Ta -0.92 2.82 13.01; Ta 0.99 5.38 12.93; Ta 0.00 8.02 13.18; Ta 2.81 -0.02 13.16; Ta 1.94 2.69 12.89"}, "run_times": ["search for a layer's packing with the learned potential PET-MAD and D3(BJ), 6 runs (77 to 142 atoms): 197 to 506 s each on 32 vCPUs (AMD EPYC).", "r²SCAN+rVV10 relaxation, with the learned potential PET-MAD choosing the steps, 3 runs (64 to 90 atoms): 117 to 1,631 s each on 16 vCPUs (AMD EPYC, Intel Xeon).", "r²SCAN+rVV10 single point, with a search for lower electronic states, 8 runs (64 to 129 atoms): 2,104 to 6,321 s each on 16 vCPUs (AMD EPYC, Intel Xeon).", "anneals by molecular dynamics, and relaxations with a learned potential, and not DFT, 5 runs (77 to 129 atoms): 132 to 163 s each on one shared H100.", "r²SCAN+rVV10 start of a relaxation, with the learned potential PET-MAD choosing the steps, 25 runs (77 to 129 atoms): 462 to 3,730 s each on 16 vCPUs (AMD EPYC, Intel Xeon).", "r²SCAN+rVV10 relaxation of a molecule in the DFT code, with the learned potential PET-MAD choosing the steps, 2 runs (2 to 14 atoms): 13 to 44 s each on 8 vCPUs (AMD EPYC).", "r²SCAN+rVV10 single point of a molecule in the DFT code, with a search for lower electronic states, 2 runs (2 to 14 atoms): 14 to 64 s each on 8 vCPUs (AMD EPYC).", "search for a layer's weakest molecule with the learned potential PET-MAD and D3(BJ) (103 atoms): 29 s on 16 vCPUs (AMD EPYC).", "rev-vdW-DF2 single point, with a search for lower electronic states, 6 runs (64 to 116 atoms): 1,258 to 5,710 s each on 16 vCPUs (AMD EPYC, Intel Xeon).", "optB88-vdW single point, with a search for lower electronic states, 6 runs (64 to 116 atoms): 1,002 to 2,446 s each on 16 vCPUs (AMD EPYC, Intel Xeon).", "RPBE single point, with a search for lower electronic states, 4 runs (64 to 116 atoms): 1,838 to 2,754 s each on 16 vCPUs (Intel Xeon).", "a run of the DFT code that needed more memory, 2 runs (77 to 90 atoms): 782 to 2,224 s each on 16 vCPUs (Intel Xeon).", "RPBE single point, with a search for lower electronic states, 2 runs (77 to 90 atoms): 452 to 758 s each on 32 vCPUs (Intel Xeon).", "rev-vdW-DF2 single point of a molecule in the DFT code, with a search for lower electronic states, 2 runs (2 to 14 atoms): 14 to 30 s each on 8 vCPUs (AMD EPYC).", "optB88-vdW single point of a molecule in the DFT code, with a search for lower electronic states, 2 runs (2 to 14 atoms): 14 to 28 s each on 8 vCPUs (AMD EPYC).", "RPBE single point of a molecule in the DFT code, with a search for lower electronic states, 2 runs (2 to 14 atoms): 7 to 15 s each on 8 vCPUs (AMD EPYC)."]}